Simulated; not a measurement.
{"formula": "FeRh4Ir4", "space_group": "I4/mmm", "property": "electric field gradients and quadrupole couplings", "method": {"name": "r²SCAN", "program": "dft", "known_error": "These runs use the DFT code's usual PAW data, as the ground state did."}, "notes": ["The gradients are for atoms at rest. Vzz is the tensor's principal value of largest size. A coupling is the size of eQVzz/h, for the isotope's tabulated quadrupole moment Q (Stone, IAEA, INDC(NDS)-0833, 2021).", "Spin–orbit coupling is left out, which can move the gradients at and beside Ir. In our tests it moved some heavy elements' by next to nothing, and Bi's in Bi₂Se₃ by over half.", "The gradients are those of the magnetic state, whose order, uneven filling of the orbitals or slight distortion can give a site a gradient or an asymmetry that the structure's symmetry forbids. Where it makes a site's atoms differ, the largest is given. An NQR line leaves out the hyperfine field of that order, which would split it.", "The remaining notes are on the crystal's structure and ground state.", "r²SCAN puts the magnetic metals Cr, Fe and Co too low in energy beside many of their compounds, so one that has been made can seem unstable, most of all where that element is among its competing phases.", "r²SCAN can give a metal moments that are too large, or that the real one lacks, and can choose the wrong order."], "caution": "Some of these results are doubtful; see the notes after them.", "values": {"sites": {"Fe": {"Vzz_1e21_V_per_m2": -0.06, "asymmetry": 0.0}, "Rh": {"Vzz_1e21_V_per_m2": -0.79, "asymmetry": 0.62}, "Ir": {"Vzz_1e21_V_per_m2": -4.5, "asymmetry": 0.29, "Vzz_axis": "at right angles to c", "isotope": "191Ir", "quadrupole_coupling_size_MHz": 88.8, "highest_NQR_line_MHz": 45.0}}}, "structure": {"cell": {"a": 8.077, "c": 3.799}, "sites": [["Fe", "2a", 0, 0, 0], ["Rh", "8i", 0.3298, 0, 0], ["Ir", "8h", 0.3347, 0.3347, 0]], "relaxed_in": "r²SCAN", "starting_structure": "a calculated one from the Alexandria database"}, "ground_state": {"method": "r²SCAN", "program": "dft", "energy_above_hull_meV_per_atom": 23, "magnetic_order": "ferromagnetic"}, "notes_on_the_results": {"notes": ["By Löwdin's projections in the DFT code, Ir's d orbitals hold 7.86 electrons, and dxy + dx²−y² − (dxz + dyz)/2 − dz² is +0.01, with z along the axis of Vzz. These counts move charge from anions to cations, so they compare only between sites with like neighbours, and to about 0.03 electron. A positive imbalance makes Vzz more positive, but uneven p orbitals, which aren't counted, often outweigh it.", "The gradient at Ir is less sure than the known error says.", "At Fe and Rh, a coarser mesh of k-points may change the gradient by up to a quarter, or by 0.04 × 10²¹ V/m² where it is small."]}, "run_times": {"this_property": ["r²SCAN single point with electric field gradients, 3 runs (9 atoms, 3,000 k-points, spin-polarised): 44 s to 3.6 min each on 16 vCPUs (Intel Xeon), summing to 5.3 min.", "r²SCAN search for the lowest filling of the orbitals with electric field gradients (9 atoms, 3,000 k-points, spin-polarised): 2.2 min on 16 vCPUs (Intel Xeon).", "r²SCAN single point with electric field gradients on a coarser k-mesh as a check, 3 runs (9 atoms, 1,536 k-points, spin-polarised): 1.7 to 2.2 min each on 4 vCPUs (Intel Xeon), summing to 5.8 min.", "r²SCAN search for the lowest filling of the orbitals with electric field gradients on a coarser k-mesh as a check (9 atoms, 1,536 k-points, spin-polarised): 7.7 min on 4 vCPUs (Intel Xeon).", "r²SCAN single point (9 atoms, 648 k-points, spin-polarised): 1.9 min on 4 vCPUs (AMD EPYC).", "Together these used 3.0 vCPU-hours."]}}